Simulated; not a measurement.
{"formula": "Ba3Sr3PuO8", "space_group": "R-3m", "property": "relaxed structure and formation energy", "method": {"name": "r²SCAN", "program": "dft", "known_error": "On compounds of Pa to Cm in our tests, with or without rVV10, it missed over 50 measured formation enthalpies by 0.07 to 0.08 eV per atom and 147 volumes by 2.2% on average."}, "notes": ["A learned potential took the relaxation's first steps, and DFT finished it. No distortion of lower symmetry was looked for, except any that an order of spins or orbitals brings, so the crystal may be unstable against one.", "The values with spin–orbit coupling rest on a further run, with no atom moved and the spins started along c. All the others leave it out. With Pa to Cm we haven't tested the coupling's effect on the formation energy against measurement, and it can differ much between functionals and between programs.", "The hull is built from a list of measured and predicted phases of these elements, in the same method. Most of those were relaxed by a learned potential and then loosely by DFT, which in a few left the potential's cell as it was.", "In our tests the cohesive energies of Th to Cm missed by up to 1 eV per atom.", "The density takes Pu's mass number as 244.", "A label such as O1 counts that element's sites, in the structure's order.", "The formation energy is relative to bcc Ba, fcc Sr (ferromagnetic in r²SCAN, unlike the real metal; the moments lower that metal by about 8 meV per Sr atom), distorted δ-Pu (not its usual form, antiferromagnetic in r²SCAN, unlike the real metal) and O₂ molecules.", "Our list of phases has no other structure of this formula, so none was compared.", "A partly filled 5f shell has several states in r²SCAN, and a calculation can end in one that is up to 0.1 eV per atom above the lowest, with another gap and another ranking of the magnetic orders.", "The moments on plutonium are the spins alone, without the orbital moment, which opposes the spin and is usually as large or larger. The real moments on plutonium, and their order, may be quite different, or they may vanish.", "Plutonium has no stable isotope, so this crystal is radioactive.", "r²SCAN can choose the wrong magnetic order, or give one to a crystal that really has none."], "caution": "Some of these results are doubtful; see the notes after them.", "values": {"formation_energy_eV_per_atom": -2.994, "energy_above_hull_meV_per_atom": 48, "cohesive_energy_eV_per_atom": 5.49, "band_gap_eV": 1.08, "gap_is_direct": false, "least_direct_gap_eV": 1.26, "density_g_per_cm3": 5.88, "volume_Å3_per_atom": 19.72, "magnetic_order": "ferromagnetic", "kind_of_order_is_decided_in_this_method": false, "net_moment_μB_per_formula_unit": 4.0, "formation_energy_with_spin_orbit_eV_per_atom": -3.007, "band_gap_with_spin_orbit_eV": 1.12, "dimensions_of_bonding": 3, "is_polar": false, "nearest_neighbours_Å": {"Pu–O": 2.25, "Sr–O": 2.58, "Ba–O": 2.72}, "neighbours": {"Ba": "6 O (2 at 2.72 and 4 at 2.73 Å) [BaO₆ octahedron, angles 72 to 108°]", "Sr": "6 O (2 at 2.58 and 4 at 2.62 Å) [SrO₆ octahedron, angles 74 to 106°]", "Pu": "6 O at 2.25 Å [PuO₆ octahedron]", "O1": "3 Sr at 2.58 Å and 3 Ba at 2.72 Å", "O2": "1 Pu at 2.25 Å, 2 Sr at 2.62 Å and 2 Ba at 2.73 Å"}, "shortest_distances_of_other_pairs_Å": {"Ba–Ba": 3.69, "Sr–Sr": 3.69, "Sr–Pu": 3.69, "Ba–Sr": 3.79, "Ba–Pu": 3.79}, "lowest_mixture_of_other_formulas": [{"formula": "SrO", "space_group": "Fm-3m", "share_of_atoms": 0.4, "formation_energy_eV_per_atom": -2.976, "structure_is_from": "the Materials Project"}, {"formula": "Ba3Pu2O7", "space_group": "Cmcm", "share_of_atoms": 0.4, "formation_energy_eV_per_atom": -3.249, "structure_is_by_analogy": true}, {"formula": "BaO", "space_group": "Fm-3m", "share_of_atoms": 0.2, "formation_energy_eV_per_atom": -2.759, "structure_is_from": "the Materials Project"}], "energy_above_that_mixture_meV_per_atom": 48}, "structure": {"cell": {"a": 7.384, "c": 18.79}, "sites": [["Ba", "9d", 0.5, 0, 0.5], ["Sr", "9e", 0.5, 0, 0], ["Pu", "3a", 0, 0, 0], ["O", "6c", 0, 0, 0.2564], ["O", "18h", 0.1451, 0.8549, 0.068]], "relaxed_in": "r²SCAN", "before_relaxation": {"source": "a calculated one from the Alexandria database", "space_group": "R-3m", "cell": {"a": 7.457, "c": 18.916}, "sites": [["Ba", "9d", 0.5, 0, 0.5], ["Sr", "9e", 0.5, 0, 0], ["Pu", "3a", 0, 0, 0], ["O", "6c", 0, 0, 0.2563], ["O", "18h", 0.1446, 0.8554, 0.0673]]}}, "notes_on_the_results": {"notes": ["Through its 6 O, Ba shares edges with 4 Ba, 4 Sr and 2 Pu, and corners with 6 Sr. Through its 6 O, Sr shares edges with 4 Ba, 4 Sr and 2 Pu, and corners with 6 Ba. Through its 6 O, Pu shares edges with 6 Ba and 6 Sr.", "The magnetic order is undecided, since the lowest states are too close to rank with confidence.", "The magnetic order is in doubt, since the runs that ranked the orders may have filled the orbitals differently.", "The band gap is indirect, from Γ to the zone-boundary point k = (0, 0, 1.5). Both edges of the gap belong to the majority spin. The least direct gap within one spin lies at the zone-boundary point k = (0, 0, 1.5). r²SCAN puts the filled 5f levels of plutonium too high and the empty ones too low, so the real gap may be much wider than r²SCAN's, as it was by 1.5 to 2 eV in our tests of three dioxides. Here k is in the reciprocal axes of the conventional cell."]}, "run_times": {"relaxation_and_ground_state": ["The learned potential PET-OMat, first guess at the structure, which DFT may not use (15 atoms): 11 s on 4 vCPUs (AMD EPYC).", "r²SCAN single point, 5 runs (spin-polarised): from 22 s (15 atoms, 32 k-points, light settings) to 79 s (15 atoms, 5×5×5 k-mesh) on 4 vCPUs (Intel Xeon), summing to 3.7 min.", "r²SCAN single point, 5 runs (30 atoms, spin-polarised): from 24 s (16 k-points, light settings) to 5.3 min (64 k-points) on 16 vCPUs (Intel Xeon), summing to 13 min.", "r²SCAN relaxation (15 atoms, 3×3×3 k-mesh, spin-polarised, 6 steps): 3.1 min on 4 vCPUs (Intel Xeon).", "r²SCAN relaxation, 2 runs (30 atoms, 18 k-points, spin-polarised, 2 steps): 2.4 to 4.7 min each on 16 vCPUs (Intel Xeon).", "r²SCAN single point with band energies, 2 runs (15 atoms, 5×5×5 k-mesh, spin-polarised): 34 s (bands at 6 k-points) and 56 s (bands at 33 k-points) on 16 vCPUs (Intel Xeon).", "r²SCAN single point with band energies (15 atoms, 3×3×3 k-mesh, bands at 10 k-points, spin-polarised): 79 s on 4 vCPUs (Intel Xeon).", "r²SCAN+SOC single point with band energies (15 atoms, 3×3×3 k-mesh, bands at 10 k-points): 61 s on 16 vCPUs (Intel Xeon).", "Together these used 6.6 vCPU-hours."]}}